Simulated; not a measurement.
{"formula": "LaY2Al", "space_group": "Immm", "property": "Bader charges", "method": {"name": "r²SCAN, with Bader's analysis of the density", "program": "our DFT code", "known_error": "In our tests on over 100 crystals, our DFT code's and VASP's mean charges of an element differed by 0.01 e in the median, and by about 0.3 e at most, in perchlorates, where our DFT code's match a calculation with all the electrons."}, "notes": ["A Bader charge is not an oxidation state: in a salt it's usually smaller, and in an alloy it also counts how the atoms share the space.", "Our own script averages the atoms' charges, and gives any maximum of the density on a bond between two like atoms of a non-metal or metalloid to those atoms.", "Electrons between the atoms, as in an electride, count as an atom's unless the density has a maximum there."], "caution": "The crystal's structure or ground state is in some doubt; see the notes after the results.", "structure": {"cell": {"a": 3.823, "b": 5.541, "c": 11.426}, "sites": [["La", "2a", 0, 0, 0], ["Y", "4j", 0.5, 0, 0.2877], ["Al", "2c", 0.5, 0.5, 0]], "relaxed_in": "r²SCAN", "starting_structure": "a calculated one from the Alexandria database"}, "values": {"mean_charges_e": {"La": 0.47, "Y": 0.74, "Al": -1.95}, "mean_basin_volumes_Å3": {"La": 32.8, "Y": 25.2, "Al": 37.8}}, "ground_state": {"method": "r²SCAN", "program": "our DFT code", "energy_above_hull_meV_per_atom": 63, "magnetic_order": "none"}, "notes_on_the_results": {"notes": ["The remaining notes are on the crystal's structure and ground state.", "Another structure of this formula, one from Alexandria in space group P4/mmm, lies 17 meV per atom below the crystal."]}, "run_times": {"this_property": ["Our DFT code, r²SCAN single point with Bader charges (4 atoms, 1,728 k-points): 38 s on 4 vCPUs (Intel Xeon)."]}}